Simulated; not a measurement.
{"formula": "BaMgCr2O8", "space_group": "P-3m1", "property": "dielectric response", "method": {"name": "r²SCAN perturbation theory, at 0 K", "program": "dft", "known_error": "In our tests against measurements, in r²SCAN, electronic permittivities under 5, in transition metals' compounds, were typically 10% off (4 crystals), and static ones under 20 were 4% off (85, mostly measured at room temperature)."}, "notes": ["The indices and the reflectance, at normal incidence, hold well below the gap and above the vibrations, and the polarisability is by Clausius and Mossotti's relation. A single permittivity is a mean over directions, and the single index and the reflectance follow from the mean electronic permittivity. The principal indices are listed lowest first, and the birefringence is their spread.", "Tensors have x along a and y in the plane of a and b, and a Born tensor is that of the atom at its site's listed position, with a row for each direction of the field. An element's sites are numbered in the structure's order.", "The listed frequencies are harmonic, at Γ and transverse, with each degenerate set given once. Stability away from Γ wasn't calculated.", "The remaining notes are on the crystal's structure and ground state.", "In a chromate or an alkali metal's vanadate, the gap in r²SCAN can be too wide, as four were by 15 to 23% in our tests."], "caution": "Some of these results are doubtful; see the notes after them.", "values": {"static_permittivity": 8.79, "electronic_permittivity": 3.14, "ionic_permittivity": 5.65, "refractive_index": 1.77, "principal_refractive_indices": [1.697, 1.81, 1.81], "birefringence": 0.113, "reflectance_below_the_gap": 0.078, "electronic_polarisability_Å3_per_formula_unit": 18.4, "static_permittivity_tensor": [[10.6, 0, 0], [0, 10.6, 0], [0, 0, 5.22]], "electronic_permittivity_tensor": [[3.28, 0, 0], [0, 3.28, 0], [0, 0, 2.88]], "born_charges_e": [{"site": "Ba", "mean": 2.68, "tensor": [[2.89, 0, 0], [0, 2.89, 0], [0, 0, 2.26]]}, {"site": "Mg", "mean": 3.1, "tensor": [[3.11, 0, 0], [0, 3.11, 0], [0, 0, 3.07]]}, {"site": "Cr", "mean": 3.03, "tensor": [[3.24, 0, 0], [0, 3.24, 0], [0, 0, 2.6]]}, {"site": "O1", "mean": -1.15, "tensor": [[-0.7, 0, 0], [0, -0.7, 0], [0, 0, -2.05]]}, {"site": "O2", "mean": -1.59, "tensor": [[-2.45, 1.04, 0.5], [1.04, -1.25, -0.29], [0.48, -0.27, -1.07]]}], "infrared_active_frequencies_cm-1": [55, 140, 148, 285, 359, 368, 426, 434, 937, 939, 961], "permittivity_that_each_adds": [2.2, 0.99, 0.38, 1.25, 0.02, 0.09, 0.19, 0.0, 0.09, 0.41, 0.02], "other_optical_frequencies_cm-1": [7, 89, 100, 160, 177, 371, 424, 425, 916, 946, 996], "highest_polar_longitudinal_frequency_cm-1": 1030}, "structure": {"cell": {"a": 5.441, "c": 7.231}, "sites": [["Ba", "1a", 0, 0, 0], ["Mg", "1b", 0, 0, 0.5], ["Cr", "2d", "1/3", "2/3", 0.2488], ["O", "2d", "1/3", "2/3", 0.0237], ["O", "6i", 0.1681, 0.8319, 0.3195]], "relaxed_in": "r²SCAN", "starting_structure": "a calculated one from the Alexandria database"}, "ground_state": {"method": "r²SCAN", "program": "dft", "energy_above_hull_meV_per_atom": 5, "magnetic_order": "none"}, "notes_on_the_results": {"notes": ["Of the 5.65 that the ions add to the mean permittivity, 2.20 comes from the vibration at 55 cm⁻¹ (kinetic energy 53% Ba and 33% O), 1.25 from that at 285 cm⁻¹ (77% Mg and 22% O) and 0.99 from that at 140 cm⁻¹ (85% O and 12% Ba). The polar vibrations' mean frequency, weighted by what each adds and taken over inverse squares, is 84 cm⁻¹.", "The lowest optical vibration's kinetic energy is 100% O, and the highest one's 78% O and 22% Cr.", "The lowest frequency is too near zero to tell whether the crystal would distort, since for such a vibration a real one under 20 cm⁻¹ can't be told from an imaginary one.", "The structure's symmetry forbids piezoelectricity."]}, "run_times": {"this_property": ["r²SCAN DFPT Γ-point phonons, permittivity and Born charges with their ground state (12 atoms, 100 k-points, further k-points of its own for the field's response): 36 s on 16 vCPUs (Intel Xeon)."]}}